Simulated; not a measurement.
{"formula": "Sc2Mg2C", "space_group": "R-3m", "property": "plasma frequency and Fermi velocity", "method": {"name": "r²SCAN", "program": "The DFT code and BoltzTraP2 26.3.1", "known_error": "In our tests on 28 metals, its plasma frequencies missed the measured ones by 13% in the median and were mostly too high, most of all in the magnets Fe and FeSn, at 1.7 and 2.6 times the measured."}, "notes": ["BoltzTraP2 interpolated the bands from 728 irreducible k-points. The sums over the Fermi surface are at 300 K, without spin–orbit coupling. The plasma frequency is Drude's, unscreened. All electrons are taken to have one mean free path λ, which isn't calculated. Correlations that make electrons heavier are left out.", "These are the figures of the magnetic order that is given, and can change much with that order."], "values": {"plasma_frequency_eV": 2.59, "rms_fermi_velocity_1e5_m_per_s": 3.98, "resistivity_times_mean_free_path_1e-16_ohm_m2": 32.0, "lowest_plasma_frequency_eV": 1.14, "highest_plasma_frequency_eV": 3.07, "resistivity_times_mean_free_path_along_best_axis_1e-16_ohm_m2": 23.5, "resistivity_times_mean_free_path_along_worst_axis_1e-16_ohm_m2": 118}, "structure": {"cell": {"a": 3.304, "c": 31.944}, "sites": [["Sc", "6c", 0, 0, 0.3717], ["Mg", "6c", 0, 0, 0.2075], ["C", "3a", 0, 0, 0]], "relaxed_in": "r²SCAN", "starting_structure": "a calculated one from the Alexandria database"}, "ground_state": {"method": "r²SCAN", "program": "dft", "energy_above_hull_meV_per_atom": 2, "magnetic_order": "antiferromagnetic", "kind_of_order_is_decided_in_this_method": false}, "notes_on_the_results": {"notes": ["The plasma frequency is 3.07 eV in the ab plane and 1.14 along c, with a root mean square of 2.59. On their own k-mesh, these sums have 0.33 states per eV and atom at the Fermi level.", "The resistivity times λ is 23.5 × 10⁻¹⁶ Ω m² in the ab plane and 118 along c, with a harmonic mean of 32.0.", "The remaining notes are on the crystal's structure and ground state.", "The magnetic order is undecided, since the lowest states are too close to rank with confidence. Each spin is spread over several atoms or lies between them. The spin density's absolute value adds up to 0.89 μB per formula unit, and the moments within atomic spheres, without their signs, to 0.31. The state that counts as parallel spins has a net moment of 0.64 μB per formula unit. DFT often gives a metal weak moments that the real one lacks, so this one's may not be real."]}, "run_times": {"this_property": ["r²SCAN single point with band energies, 6 runs (10 atoms, 512 k-points, spin-polarised): from 51 s (bands at 132 k-points) to 2.8 min (bands at 320 k-points) on 4 vCPUs (Intel Xeon), summing to 11 min.", "r²SCAN single point with band energies (10 atoms, 512 k-points, bands at 728 k-points, spin-polarised): 35 s on 16 vCPUs (Intel Xeon).", "BoltzTraP2, band interpolation and Boltzmann transport, 4 runs (10 atoms): from 4 s (14 bands, 48 irreducible k-points) to 13 s (16 bands, 728 irreducible k-points) on 4 vCPUs (AMD EPYC), summing to 36 s.", "Together these used 57 vCPU-minutes."]}}